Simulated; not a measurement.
{"formula": "Ti2SnTaO8", "space_group": "Cmmm", "property": "Mössbauer parameters", "of": {"nucleus": "119Sn"}, "method": {"name": "r²SCAN", "program": "dft", "known_error": "In our tests its isomer shifts missed 27 measured ones by 0.12 mm/s on average, and its splittings were typically a quarter off, and too large for tin(II)."}, "notes": ["The parameters are for atoms at rest. Velocities are for the γ ray of 23.87 keV. They are calculated without the U, on the structure and in the magnetic order that r²SCAN+U gave. The splitting has the sign of eQVzz, for the excited level's tabulated quadrupole moment Q of −132 mb (Stone, IAEA, INDC(NDS)-0833, 2021).", "The hyperfine field rests on the calculated magnetic order, leaves out its orbital and dipolar parts, and isn't given as a value. At Sb in Pd₂MnSb it was 15% too large (Phys. Rev. C 13, OSTI 7362589).", "The isomer shift is against CaSnO₃ or SnO₂, from the density at the nucleus by a straight line that is fitted to the measured shifts of 27 sites. How well it ranks similar crystals hasn't been tested.", "Spin–orbit coupling is left out, which can move the gradients at and beside Sn and Ta. In our tests it moved some heavy elements' by next to nothing, and Bi's in Bi₂Se₃ by over half.", "The gradients are those of the magnetic state, whose order, uneven filling of the orbitals or slight distortion can give a site a gradient or an asymmetry that the structure's symmetry forbids.", "The remaining notes are on the crystal's structure and ground state.", "r²SCAN+U can choose the wrong magnetic order, or give one to a crystal that really has none.", "A U can give moments to a compound with one d electron that really has none, as it does the metal SrVO₃, and VO₂, whose ions really pair."], "caution": "The crystal's structure or ground state is in some doubt; see the notes after the results.", "structure": {"cell": {"a": 6.606, "b": 6.658, "c": 6.165}, "sites": [["Ti", "4k", 0, 0, 0.2489], ["Sn", "2b", 0.5, 0, 0], ["Ta", "2c", 0.5, 0, 0.5], ["O", "4g", 0.1933, 0, 0], ["O", "4h", 0.2, 0, 0.5], ["O", "8n", 0, 0.3004, 0.2602]], "relaxed_in": "r²SCAN+U (U = 1.4 eV on Ti)", "starting_structure": "a calculated one from the Alexandria database"}, "values": {"sites": {"Sn": {"isomer_shift_mm_per_s": 0.24, "quadrupole_splitting_mm_per_s": 0.79, "Vzz_1e21_V_per_m2": -8.83, "asymmetry": 0.71, "Vzz_axis": "along a (towards a neighbouring O)", "contact_hyperfine_field_T": null}}}, "ground_state": {"method": "r²SCAN+U", "program": "dft", "energy_above_hull_meV_per_atom": 66, "magnetic_order": "antiferromagnetic"}, "notes_on_the_results": {"notes": ["At Sn the calculation gives a contact hyperfine field of size 32.3 T.", "By Löwdin's projections, Sn's valence shell holds 0.84 s and 1.45 p electrons, of which the p orbital along the axis of Vzz holds 0.49 electrons, and the two across it 0.48 each on average. These counts move charge from anions to cations, so they compare only between sites with like neighbours, and to about 0.03 electron. In our tests an imbalance of under 0.2 electron followed the gradient poorly. In a few test crystals an s electron was worth about +3.6 mm/s of shift, and a p electron −0.4.", "The remaining notes are on the crystal's structure and ground state.", "In its magnetic order, a distortion shifts atoms by up to 0.07 Å, which is averaged out in the structure that is given."]}, "run_times": {"this_property": ["r²SCAN single point, 2 runs (48 atoms, spin-polarised): 12 s (18 k-points) and 39 s (80 k-points) on 16 vCPUs (Intel Xeon).", "r²SCAN single point with electric field gradients (48 atoms, 80 k-points, spin-polarised): 43 s on 16 vCPUs (AMD EPYC).", "r²SCAN single point (48 atoms, 80 k-points, spin-polarised): 43 s on 16 vCPUs (AMD EPYC).", "Together these used 37 vCPU-minutes."]}}